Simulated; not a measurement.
{"formula": "Sr2CaAuN", "space_group": "P4/mmm", "property": "Bader charges", "method": {"name": "r²SCAN+rVV10, with Bader's analysis of the density", "program": "our DFT code", "known_error": "In our tests on over 100 crystals, our DFT code's and VASP's mean charges of an element differed by 0.01 e in the median, and by about 0.3 e at most, in perchlorates, where our DFT code's match a calculation with all the electrons."}, "notes": ["A Bader charge is not an oxidation state: in a salt it's usually smaller, and in an alloy it also counts how the atoms share the space.", "Our own script averages the atoms' charges, and gives any maximum of the density on a bond between two like atoms of a non-metal or metalloid to those atoms.", "Electrons between the atoms, as in an electride, count as an atom's unless the density has a maximum there.", "The values leave out spin–orbit coupling."], "values": {"mean_charges_e": {"Sr": 1.32, "Ca": 1.33, "Au": -1.93, "N": -2.04}, "mean_basin_volumes_Å3": {"Sr": 20.4, "Ca": 15.8, "Au": 49.7, "N": 20.3}}, "structure": {"cell": {"a": 5.162, "c": 4.755}, "sites": [["Sr", "2e", 0, 0.5, 0.5], ["Ca", "1a", 0, 0, 0], ["Au", "1c", 0.5, 0.5, 0], ["N", "1b", 0, 0, 0.5]], "relaxed_in": "r²SCAN+rVV10", "starting_structure": "a calculated one from the Alexandria database"}, "ground_state": {"method": "r²SCAN+rVV10", "program": "our DFT code", "energy_above_hull_meV_per_atom": 96, "magnetic_order": "none"}, "run_times": {"this_property": ["Our DFT code, r²SCAN+rVV10 single point with Bader charges (5 atoms, 686 k-points): 12 s on 4 vCPUs (AMD EPYC)."]}}